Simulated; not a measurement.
{"formula": "InAl2N3", "space_group": "Cc", "property": "large polarons", "method": {"name": "r²SCAN, by Fröhlich's model and Feynman's solution of it, from the band masses, the Born charges and the vibrations at Γ", "program": "dft", "known_error": "In our tests on six simple semiconductors and halides, the electrons' coupling lay within 20% of the value that follows from measurements in five (listed by Devreese, arXiv:cond-mat/0004497) and was half of it in CuCl (whose measured phonon we took from memory), and holes, edges of d or f bands and compounds of Pb, Bi or Po weren't tested."}, "notes": ["Spin–orbit coupling is left out. Where an edge is made of the levels of In, other than s levels, it can change that carrier's mass severalfold, and the other values change with the mass.", "Masses are in electron masses, at the polar phonons' energy from each band edge, and α is the Fröhlich coupling. The model leaves out short-range forces, which can trap a carrier whatever its α.", "Here k is in the reciprocal vectors of the cell that is given.", "The remaining notes are on the crystal's structure and ground state.", "The gap in r²SCAN is typically 20 to 30% too narrow, by our tests."], "structure": {"cell": {"a": 5.59, "b": 9.73, "c": 5.554, "beta": 108.9}, "sites": [["In", "4a", 0, 0.0875, 0], ["Al", "4a", 0.0003, 0.4175, 0.9971], ["Al", "4a", 0.4979, 0.2444, 0.9965], ["N", "4a", 0.3524, 0.3987, 0.0962], ["N", "4a", 0.3589, 0.2309, 0.6312], ["N", "4a", 0.407, 0.0811, 0.1343]], "relaxed_in": "r²SCAN", "starting_structure": "a calculated one from the Alexandria database"}, "values": {"electron_frohlich_coupling": 0.553, "electron_polaron_binding_meV": 51, "electron_polaron_mass_m_e": 0.29, "hole_frohlich_coupling": 1.74, "hole_polaron_binding_meV": 163, "hole_polaron_mass_m_e": 3.0, "mean_longitudinal_polar_phonon_meV": 92}, "ground_state": {"method": "r²SCAN", "program": "dft", "energy_above_hull_meV_per_atom": 50, "magnetic_order": "none"}, "notes_on_the_results": {"notes": ["ε∞ is 5.11 and ε₀ is 9.38, and 1/ε∞ − 1/ε₀, as a mean over directions, is 0.0889. The longitudinal polar modes that screen most lie between 82 and 103 meV.", "Electrons, at Γ: the conductivity mass is 0.26, and α uses ⟨√m⟩² = 0.25. Summed over the polar modes, α is 0.55, and with a mean phonon of 92 meV the length √(ħ/2mω) is 12.8 Å. The polaron is bound by 51.0 meV, and its mass is 0.29.", "Holes, at the zone-boundary point k = (0, 1, 0): the conductivity mass is 1.9, and α uses ⟨√m⟩² = 2.5. Summed over the polar modes, α is 1.74, and with a mean phonon of 92 meV the length √(ħ/2mω) is 4.1 Å. That is only a few atomic spacings, so the model's values are rough. The polaron is bound by 163 meV, and its mass is 3.0. With the band's anisotropy, the coupling adds to the polaron's mass, to first order, as α = 2.38 would in a round band. By direction and band, the masses run from about 0.82 to 9.0 or more, so one mass stands for them only roughly. At 0.65 Å⁻¹ from this edge the band is still within 0.05 eV of it, where even the heaviest fitted mass would put it 0.18 eV away. So the band is flatter along that way than the model takes it to be, or has another valley there, and these carriers' values are rough.", "Each band within 0.12 eV of an edge is calculated out to 0.4 Å⁻¹ from it, and interpolated smoothly between the calculated directions. The conductivity mass is from the carriers' mean squared speed in those bands, by Boltzmann's weights. Their kT is set to two fifths of the phonons' energy, so that a parabolic band's current would be carried at that energy.", "For the coupling and the range of masses, a band is taken as a parabola in each direction, which understates α and the polaron's mass where it flattens further out. Where it doesn't reach the phonons' energy, the parabola is fitted where it comes nearest to that, and is rough. In the coupling, a split-off band counts by its Boltzmann factor at 300 K, or is left out if it's over 0.04 eV away and flat in some direction. A polaron's mass is the conductivity mass times the factor that Feynman's whole solution gives for the ellipsoid that best fits its band.", "The remaining notes are on the crystal's structure and ground state.", "Another structure of this formula, one from the Materials Project in space group Cmc2_1, lies 42 meV per atom below the crystal."]}, "run_times": {"this_property": ["r²SCAN DFPT Γ-point phonons, permittivity and Born charges with their ground state (12 atoms, 5×5×5 k-mesh, further k-points of its own for the field's response): 32 s on 16 vCPUs (AMD EPYC).", "r²SCAN single point with band energies, 2 runs (12 atoms, 4×4×4 k-mesh, bands at 105 k-points): 13 to 20 s each on 4 vCPUs (AMD EPYC).", "Together these used 11 vCPU-minutes."]}}